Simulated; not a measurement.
{"material": "amorphous SiO₂/largely crystalline HfO₂ with an oxide layer of 50% Lu and 50% Pm", "family": "dipole layers between amorphous silica and largely crystalline hafnia", "design": {"dopant": "Lu", "codopant": "Pm", "share": 50}, "added_cations_1e14_per_cm2": {"Lu": 3.63, "Pm": 3.63}, "method": "Learned potentials made this structure. NEP89 quenched the two films, and PET-MAD relaxed them, and then, with every mass set to 25 u, melted the middle of the stack at 5000 K, held it at 3200 K for 4.5 ps, cooled it to 1400 K in 9 ps and then to 100 K, and relaxed it. r²SCAN in our DFT code at 500 eV (PAW, Γ point, dipole correction) then relaxed it for up to 12 steps, towards 0.12 eV/Å. Atoms tagged 0 stayed where the potentials put them, and those tagged 2 moved as one body. The undoped stacks' and crystalline oxides' values were calculated beforehand in our DFT code, with the same PAW files. A threshold shift is the vacuum step of a blank, which is the same stack with a layer of HfO₂, less this stack's. The learned potential is poor for open 4f shells, so it melted La in place of Pm, and only the DFT relaxation tells the two apart. There Pm is trivalent, with its 4f electrons held in the core, so their levels are left out of the gap.", "check_against_measurements": "This method missed its check: for six elements, differences between mean shifts were 0.32 V off, where 0.25 was allowed and predicting no change gives 0.44. That supports a large change's direction, and not its size. The other quantities are unchecked. No measured shift was compared for Lu. No measured shift was compared for Pm.", "limits": "There is no silicon channel, gate metal or fixed charge, and the layer was put at the interface by hand. The potentials have no explicit long-range electrostatics. PET-MAD's energies favour large dipoles more than r²SCAN's do, so it probably exaggerates differences between layers. The slab's free faces can set its gap. The melt's height is fixed by an assumed volume for each oxide, which the added thickness mostly repeats.", "note": "This is one small glass. Its step scatters from glass to glass by 0.6 to 1.2 V, depending on the layer, so only the mean of many is a prediction. A state's shares are as our DFT code divides it among the atoms, and another division would give other shares.", "caution": "Some of these results are doubtful; see the notes after them.", "zero_of_the_shifts": "The blank only adds HfO₂ to HfO₂, which should shift nothing, yet its vacuum step lies 0.26 ± 0.05 V from that of the stack with no layer, for an unknown cause. So the zero of these shifts is unsure by about that much, and those from the blank were mostly more negative than the measured ones.", "threshold_shift_of_all_cells_V": {"mean": -0.48, "standard_error": 0.073, "cells": 127, "mean_from_the_stack_with_no_layer": -0.215}, "r2SCAN": {"vacuum_step_hafnia_less_silica_eV": -1.167, "slab_gap_eV": 4.218, "highest_filled_state_shares": {"O": 0.93, "Si": 0.02, "Hf": 0.0, "Pm": 0.01, "Lu": 0.03}, "lowest_empty_state_shares": {"O": 0.41, "Si": 0.0, "Hf": 0.57, "Pm": 0.01, "Lu": 0.0}, "threshold_shift_V": -0.403, "largest_force_left_eV_per_angstrom": 0.108, "dopants": {"Lu": {"effective_coordination_number": 5.19, "oxygen_bond_angstrom": 2.209, "share_of_its_oxygens_on_Si": 0.28, "share_of_its_oxygens_on_Hf": 0.67}, "Pm": {"effective_coordination_number": 4.73, "oxygen_bond_angstrom": 2.351, "share_of_its_oxygens_on_Si": 0.5, "share_of_its_oxygens_on_Hf": 0.31}}, "Si_O_Si_bridges": 42, "oxygens_on_one_Si": 12, "O_O_bonds": 0}, "structure_from_the_learned_potentials": {"cell_angstrom": [10.5, 10.5, 29.0], "elements": "O Si Si O O Si Si O O Si O O O O O O Si Si O O O O O Si O O O O O Si O O Si Si Si O O O O O Si O Si O O Si O Si O O O O O O Si Si Si O Si O Si O O O O O Si Si Si O O O O O O O Hf O O Hf Hf O Hf O Hf O O Hf O O O Hf O O Hf O Hf O O Hf O O O O Hf O O O Hf Hf O O O Hf O Hf O Hf O O O Hf O Hf O Hf O O O Hf O O Hf O O Hf O Hf O O O Hf O O O O O Pm O O Lu O O O O O Pm O Lu O Lu Pm Pm Lu", "tags": "01110110100100100000110011110000010110001101001101000110001101001101100012212112121121211212222111121122221221122221211121122112121112212211212211111111111111111111", "positions_angstrom": [[3.617, 1.126, 7.469], [0.384, 1.185, 11.716], [0.75, 6.284, 12.691], [9.892, 6.259, 13.554], [2.63, 7.328, 5.642], [7.36, 5.883, 11.391], [3.129, 2.518, 11.488], [6.095, 4.151, 5.879], [1.623, 7.698, 12.596], [1.507, 3.139, 6.265], [9.418, 0.23, 6.096], [2.038, 8.35, 10.106], [2.141, 4.634, 6.026], [0.182, 6.115, 6.088], [6.065, 2.79, 10.22], [10.441, 2.784, 5.933], [6.279, 2.517, 6.069], [1.749, 6.162, 6.418], [7.219, 9.412, 6.948], [8.988, 1.961, 8.019], [3.236, 9.763, 12.076], [1.826, 5.257, 13.352], [2.459, 2.173, 5.368], [8.832, 9.543, 7.049], [3.202, 2.407, 16.633], [4.916, 8.126, 11.306], [0.332, 6.043, 11.071], [4.189, 1.932, 12.541], [9.32, 8.074, 6.652], [2.61, 7.685, 8.738], [4.846, 8.746, 6.409], [6.202, 2.205, 7.668], [6.778, 5.261, 6.87], [1.897, 8.977, 11.612], [9.443, 6.507, 7.024], [10.422, 1.337, 10.163], [8.342, 7.17, 10.992], [1.699, 2.822, 7.86], [9.465, 6.393, 8.656], [7.808, 2.2, 5.618], [3.274, 0.982, 15.811], [5.952, 6.017, 10.552], [3.26, 8.761, 6.185], [2.138, 1.273, 14.734], [5.09, 1.649, 5.353], [9.194, 1.832, 6.394], [3.021, 1.729, 10.019], [4.85, 9.662, 11.96], [9.324, 9.931, 8.547], [8.476, 4.829, 10.743], [3.969, 6.852, 9.051], [2.619, 8.9, 7.663], [6.53, 4.688, 8.369], [0.737, 10.071, 11.842], [6.648, 1.52, 11.056], [3.077, 2.262, 8.496], [6.088, 8.315, 7.315], [6.265, 6.781, 6.825], [9.434, 6.132, 10.259], [1.595, 2.217, 12.031], [3.602, 1.123, 5.838], [3.417, 4.105, 11.376], [8.343, 5.433, 6.525], [1.749, 6.509, 8.026], [7.893, 0.921, 10.219], [5.633, 0.222, 11.052], [5.746, 3.326, 8.746], [9.164, 0.914, 9.248], [5.241, 7.342, 9.93], [5.972, 8.356, 8.948], [3.092, 10.142, 5.335], [4.138, 3.494, 8.596], [7.542, 2.698, 15.265], [0.021, 7.74, 21.641], [0.07, 9.492, 23.596], [4.529, 4.209, 14.484], [1.436, 9.49, 22.121], [9.794, 1.501, 12.859], [3.18, 9.899, 16.399], [6.685, 2.483, 22.14], [2.376, 9.334, 18.354], [5.273, 0.738, 21.651], [2.47, 2.732, 18.508], [9.279, 9.36, 15.631], [9.276, 4.234, 23.232], [7.358, 5.978, 15.97], [8.129, 9.488, 23.661], [10.123, 7.776, 19.474], [6.731, 9.087, 16.053], [7.796, 4.233, 21.853], [1.203, 2.525, 20.048], [6.685, 5.984, 22.139], [2.871, 9.488, 23.656], [8.13, 5.987, 23.661], [1.436, 2.489, 22.118], [4.752, 7.255, 14.791], [5.204, 7.861, 19.486], [1.045, 6.011, 19.933], [1.56, 0.79, 18.14], [6.688, 9.485, 22.135], [9.211, 2.485, 19.458], [2.858, 5.485, 16.335], [5.315, 2.483, 23.612], [5.269, 4.233, 21.653], [1.434, 5.99, 22.121], [2.551, 7.74, 21.837], [9.004, 6.072, 19.734], [7.799, 7.735, 21.848], [9.275, 7.736, 23.231], [5.296, 4.044, 19.55], [8.63, 7.744, 17.866], [5.27, 7.729, 21.653], [8.129, 2.483, 23.665], [9.277, 0.737, 23.23], [5.315, 5.982, 23.612], [5.001, 9.159, 15.278], [0.019, 4.239, 21.64], [5.646, 0.7, 19.498], [9.263, 9.68, 19.268], [1.055, 4.182, 17.991], [0.072, 2.489, 23.597], [10.108, 4.311, 19.482], [4.204, 2.179, 19.308], [4.018, 4.237, 23.234], [5.314, 9.486, 23.602], [2.139, 5.991, 18.134], [1.216, 9.436, 19.992], [2.553, 0.738, 21.835], [6.573, 2.513, 20.027], [4.018, 7.736, 23.234], [6.25, 5.958, 19.941], [0.988, 7.784, 17.895], [10.367, 0.875, 19.397], [2.549, 4.242, 21.837], [0.071, 5.987, 23.598], [8.258, 9.728, 17.348], [0.024, 0.743, 21.639], [4.019, 0.736, 23.232], [6.509, 9.374, 20.009], [9.416, 0.969, 17.327], [7.802, 0.736, 21.845], [7.594, 6.009, 18.078], [2.872, 2.489, 23.648], [2.872, 5.99, 23.653], [3.472, 4.608, 18.934], [7.05, 2.121, 12.493], [6.973, 5.627, 12.913], [8.849, 3.658, 13.639], [5.753, 7.125, 17.744], [8.876, 4.473, 17.822], [2.121, 3.854, 15.034], [6.175, 4.265, 17.764], [4.203, 9.799, 19.05], [3.324, 7.481, 18.878], [6.805, 0.699, 17.882], [0.096, 3.242, 15.049], [4.169, 5.69, 12.7], [4.802, 0.827, 15.281], [5.617, 2.366, 14.052], [5.551, 9.545, 13.403], [5.11, 5.61, 16.119], [10.411, 0.86, 15.099], [8.147, 7.505, 14.63], [7.879, 2.629, 17.431]]}, "structure_after_r2SCAN": {"cell_angstrom": [10.5, 10.5, 29.0], "elements": "O Si Si O O Si Si O O Si O O O O O O Si Si O O O O O Si O O O O O Si O O Si Si Si O O O O O Si O Si O O Si O Si O O O O O O Si Si Si O Si O Si O O O O O Si Si Si O O O O O O O Hf O O Hf Hf O Hf O Hf O O Hf O O O Hf O O Hf O Hf O O Hf O O O O Hf O O O Hf Hf O O O Hf O Hf O Hf O O O Hf O Hf O Hf O O O Hf O O Hf O O Hf O Hf O O O Hf O O O O O Pm O O Lu O O O O O Pm O Lu O Lu Pm Pm Lu", "tags": "01110110100100100000110011110000010110001101001101000110001101001101100012212112121121211212222111121122221221122221211121122112121112212211212211111111111111111111", "positions_angstrom": [[3.617, 1.126, 7.469], [0.268, 1.176, 11.701], [0.661, 6.242, 12.636], [9.806, 6.051, 13.506], [2.63, 7.328, 5.642], [7.337, 5.818, 11.341], [3.015, 2.407, 11.454], [6.095, 4.151, 5.879], [1.333, 7.746, 12.602], [1.507, 3.139, 6.265], [9.418, 0.23, 6.096], [2.016, 8.296, 10.114], [2.141, 4.634, 6.026], [0.182, 6.115, 6.088], [6.043, 2.761, 10.21], [10.441, 2.784, 5.933], [6.279, 2.517, 6.069], [1.749, 6.162, 6.418], [7.219, 9.412, 6.948], [8.988, 1.961, 8.019], [3.165, 9.631, 12.111], [1.841, 5.273, 13.169], [2.459, 2.173, 5.368], [8.832, 9.543, 7.049], [2.54, 1.917, 16.125], [4.869, 8.056, 11.284], [0.298, 5.984, 11.021], [4.0, 1.719, 12.508], [9.32, 8.074, 6.652], [2.61, 7.685, 8.738], [4.846, 8.746, 6.409], [6.202, 2.205, 7.668], [6.778, 5.261, 6.87], [1.785, 8.948, 11.604], [9.443, 6.507, 7.024], [10.344, 1.444, 10.152], [8.304, 7.111, 10.966], [1.699, 2.822, 7.86], [9.465, 6.393, 8.656], [7.808, 2.2, 5.618], [2.728, 0.402, 15.463], [5.919, 5.971, 10.524], [3.26, 8.761, 6.185], [1.508, 0.255, 14.471], [5.09, 1.649, 5.353], [9.194, 1.832, 6.394], [2.921, 1.655, 9.983], [4.774, 9.592, 11.912], [9.324, 9.931, 8.547], [8.44, 4.764, 10.69], [3.969, 6.852, 9.051], [2.619, 8.9, 7.663], [6.53, 4.688, 8.369], [0.666, 10.09, 11.663], [6.567, 1.434, 10.998], [3.077, 2.262, 8.496], [6.088, 8.315, 7.315], [6.265, 6.781, 6.825], [9.405, 6.076, 10.234], [1.482, 2.213, 12.09], [3.602, 1.123, 5.838], [3.373, 3.956, 11.307], [8.343, 5.433, 6.525], [1.749, 6.509, 8.026], [7.826, 0.853, 10.18], [5.521, 0.16, 10.968], [5.746, 3.326, 8.746], [9.127, 0.911, 9.246], [5.24, 7.321, 9.911], [5.972, 8.356, 8.948], [3.092, 10.142, 5.335], [4.138, 3.494, 8.596], [7.423, 2.2, 15.166], [-0.402, 7.259, 21.329], [-0.353, 9.01, 23.284], [4.466, 3.954, 14.221], [1.012, 9.008, 21.809], [9.58, 1.425, 12.753], [2.925, 9.399, 16.228], [6.261, 2.002, 21.827], [1.995, 8.836, 18.047], [4.85, 0.256, 21.339], [2.03, 2.257, 18.096], [8.945, 9.11, 15.392], [8.853, 3.753, 22.919], [7.07, 5.489, 15.714], [7.705, 9.006, 23.349], [9.764, 7.318, 19.156], [6.449, 8.586, 15.816], [7.373, 3.752, 21.54], [0.848, 2.039, 19.716], [6.261, 5.503, 21.827], [2.448, 9.006, 23.343], [7.707, 5.506, 23.349], [1.012, 2.007, 21.806], [4.405, 6.953, 14.501], [4.797, 7.392, 19.215], [0.658, 5.55, 19.635], [1.159, 0.29, 17.83], [6.264, 9.004, 21.822], [8.826, 2.033, 19.275], [2.579, 5.015, 16.073], [4.891, 2.002, 23.299], [4.846, 3.751, 21.341], [1.011, 5.508, 21.808], [2.127, 7.259, 21.525], [8.615, 5.65, 19.448], [7.376, 7.254, 21.535], [8.851, 7.255, 22.919], [4.848, 3.579, 19.226], [8.343, 7.269, 17.452], [4.847, 7.247, 21.34], [7.706, 2.002, 23.352], [8.853, 0.255, 22.918], [4.892, 5.5, 23.3], [4.748, 8.824, 15.036], [-0.404, 3.757, 21.327], [5.189, 0.21, 19.19], [8.866, 9.196, 18.998], [0.631, 3.735, 17.692], [-0.352, 2.008, 23.284], [9.729, 3.858, 19.202], [3.816, 1.693, 18.784], [3.594, 3.756, 22.921], [4.891, 9.004, 23.29], [1.744, 5.509, 17.818], [0.805, 8.948, 19.685], [2.13, 0.256, 21.523], [6.136, 2.036, 19.686], [3.595, 7.255, 22.921], [5.832, 5.47, 19.649], [0.614, 7.3, 17.575], [9.988, 0.408, 19.115], [2.126, 3.76, 21.525], [-0.353, 5.506, 23.285], [7.903, 9.306, 17.102], [-0.399, 0.262, 21.327], [3.596, 0.255, 22.919], [6.112, 8.9, 19.699], [9.017, 0.582, 17.173], [7.378, 0.254, 21.532], [7.246, 5.577, 17.806], [2.449, 2.007, 23.336], [2.449, 5.509, 23.34], [3.017, 4.105, 18.674], [6.88, 2.01, 12.47], [6.937, 5.54, 12.858], [8.543, 3.466, 13.629], [5.458, 6.736, 17.488], [8.472, 3.994, 17.596], [1.885, 3.605, 14.566], [5.749, 3.846, 17.465], [3.744, 9.292, 18.918], [2.964, 6.979, 18.508], [6.364, 0.191, 17.586], [-0.095, 3.059, 14.772], [4.196, 5.52, 12.554], [4.288, 0.435, 14.989], [5.412, 2.013, 14.034], [5.549, 9.434, 13.31], [4.805, 5.303, 15.877], [9.89, 0.68, 14.956], [8.06, 7.112, 14.619], [7.438, 2.16, 17.377]]}, "notes_on_the_results": {"known_limit": "Where our DFT code holds a lanthanide's 4f shell in the core, it uses pslibrary's PAW files with an added f projector. That projector was set by agreement with VASP, so a repeat in VASP isn't wholly independent. "}, "run_times": ["melt and quench of 2 cells with the learned potential PET-MAD, 64 runs (164 atoms): 2,799 to 5,466 s each on 4 vCPUs (AMD EPYC, Intel Xeon).", "r²SCAN relaxation in our DFT code, 128 runs (164 atoms): 192 to 1,588 s each on 16 vCPUs (AMD EPYC, Intel Xeon).", "HSE06 single point in our DFT code, 4 runs (164 atoms): 889 to 1,066 s each on 16 vCPUs (Intel Xeon)."]}